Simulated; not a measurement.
{"formula": "Ce7Ni3", "space_group": "P6_3mc", "property": "the elastic constants, and the bulk, shear and Young's moduli", "method": {"name": "small strains, starting from the crystal as relaxed in PBE+D3", "program": "our DFT code", "run_in": "PBE+D3", "as_run": ["Our DFT code strained the relaxed crystal, in PBE+D3."], "in_general": "The cell is strained slightly along each independent direction, its atoms are relaxed, and the elastic constants are read from the stresses, in the ground state's own method and magnetic order. The moduli are Hill's means for a dense polycrystal at 0 K. They say how a perfect crystal gives at first, and nothing of when it yields or breaks. Our DFT code, VASP or ABINIT gives the forces and stresses, and our own scripts fit the constants to them. Outside our DFT code they also relax the atoms, and they correct VASP's stress for its cutoff."}, "notes": ["Our DFT code strained the relaxed crystal, in PBE+D3."], "caution": "Some of these results are doubtful; see the notes after them.", "structure": {"cell": {"a": 9.343, "c": 5.888}, "sites": [["Ce", "2b", "1/3", "2/3", 0], ["Ce", "6c", 0.1296, 0.8704, 0.1753], ["Ce", "6c", 0.4588, 0.5412, 0.4408], ["Ni", "6c", 0.1873, 0.8127, 0.7178]], "relaxed_in": "PBE+D3", "starting_structure": "a measured one from the Crystallography Open Database"}, "values": {"bulk_modulus_in_GPa": 57, "shear_modulus_in_GPa": 17, "Young's_modulus_in_GPa": 46}, "notes_on_the_results": {"notes": ["Elastic constants in GPa (atoms relaxed under strains of about 2%, x along a and y in the plane of a and b): C₁₁ = 75.7, C₁₂ = 45.6, C₁₃ = 44.8, C₃₃ = 92.4, C₄₄ = 17.1.", "A polycrystal, by Hill's mean: bulk modulus 56.9 GPa, shear modulus 16.9 GPa, Young's modulus 46.3 GPa, Poisson's ratio 0.36.", "A strain moves atoms by up to 0.07 Å, so a constant may depend on the strain's size."]}, "run_times": {"this_calculation": ["Our DFT code, PBE+D3 relaxation in a fixed cell for the elastic constants, 5 runs (20 atoms, 768 k-points): from 5.7 min (5 steps) to 88 min (6 steps) on 16 vCPUs, summing to 2.6 h.", "Our DFT code, PBE+D3 single point for the elastic constants (20 atoms, 768 k-points): 2.8 min on 16 vCPUs (Intel Xeon).", "Together these used 42 vCPU-hours."]}}